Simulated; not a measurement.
{"formula": "Ba2Co4Ge3As", "space_group": "Amm2", "property": "plasma frequency and Fermi velocity", "method": {"name": "r²SCAN", "program": "The DFT code and BoltzTraP2 26.3.1", "known_error": "In our tests on 28 metals, its plasma frequencies missed the measured ones by 13% in the median and were mostly too high, most of all in the magnets Fe and FeSn, at 1.7 and 2.6 times the measured."}, "notes": ["BoltzTraP2 interpolated the bands from 245 irreducible k-points. The sums over the Fermi surface are at 300 K, without spin–orbit coupling. The plasma frequency is Drude's, unscreened. All electrons are taken to have one mean free path λ, which isn't calculated. Correlations that make electrons heavier are left out.", "These are the figures of the magnetic order that is given, and can change much with that order.", "The remaining notes are on the crystal's structure and ground state.", "r²SCAN puts the magnetic metals Cr, Fe and Co too low in energy beside many of their compounds, so one that has been made can seem unstable, most of all where that element is among its competing phases.", "r²SCAN can give a metal moments that are too large, or that the real one lacks, and can choose the wrong order."], "structure": {"cell": {"a": 5.71, "b": 5.773, "c": 12.304}, "sites": [["Ba", "2a", 0, 0, 0], ["Ba", "2b", 0.5, 0, 0.5016], ["Co", "8f", 0.2509, 0.247, 0.249], ["Ge", "2a", 0, 0, 0.3457], ["Ge", "2a", 0, 0, 0.655], ["Ge", "2b", 0.5, 0, 0.8432], ["As", "2b", 0.5, 0, 0.1529]], "relaxed_in": "r²SCAN", "starting_structure": "a calculated one, made by putting other elements into a structure from the Materials Project or the Crystallography Open Database and relaxing it with the learned potential PET-OMat"}, "values": {"plasma_frequency_eV": 2.27, "rms_fermi_velocity_1e5_m_per_s": 3.97, "resistivity_times_mean_free_path_1e-16_ohm_m2": 39.0, "lowest_plasma_frequency_eV": 1.29, "highest_plasma_frequency_eV": 2.91, "resistivity_times_mean_free_path_along_best_axis_1e-16_ohm_m2": 25.5, "resistivity_times_mean_free_path_along_worst_axis_1e-16_ohm_m2": 116}, "ground_state": {"method": "r²SCAN", "program": "dft", "energy_above_hull_meV_per_atom": 71, "magnetic_order": "antiferromagnetic"}, "notes_on_the_results": {"notes": ["The plasma frequency is 2.91 eV along a, 2.33 along b and 1.29 along c, with a root mean square of 2.27. On their own k-mesh, these sums have 0.25 states per eV and atom at the Fermi level.", "The resistivity times λ is 25.5 × 10⁻¹⁶ Ω m² along a, 34.3 along b and 116 along c, with a harmonic mean of 39.0."]}, "run_times": {"this_property": ["r²SCAN single point with band energies, 5 runs (20 atoms, 252 k-points, spin-polarised): from 90 s (bands at 48 k-points) to 5.3 min (bands at 320 k-points) on 16 vCPUs (AMD EPYC), summing to 15 min.", "BoltzTraP2, band interpolation and Boltzmann transport, 3 runs (20 atoms, 20 bands): from 4 s (48 irreducible k-points) to 4 s (245 irreducible k-points) on 4 vCPUs (AMD EPYC), summing to 12 s.", "Together these used 4.1 vCPU-hours."]}}